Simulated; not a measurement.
{"material": "amorphous Sn₀.₆Al₀.₄O₁.₈ on GaN", "family": "amorphous insulators on GaN and silicon carbide", "design": {"channel": "GaN", "host": "Sn", "guest": "Al", "share": 0.4, "nitrogen": 0}, "what": "one periodic stack of amorphous Sn₀.₆Al₀.₄O₁.₈ and GaN(0001), with two interfaces", "formula": "Al18Ga120Sn27H18N120O90", "method": "Quenched from the melt with the learned potential PET-MAD, and partly relaxed in r²SCAN with the channel's inner planes held. The barriers use this stack's line-up, HSE06 edges for the channel, and dielectric-dependent PBE0 edges for the vibrating glass. The channel is two mirrored halves, whose backs are capped with hydrogen and face each other across a gap.", "check_against_measurements": {"summary": "Barriers for holes were compared with 18 photoemission values from three groups, mostly of simple oxides on GaN. A change of insulator within one group's values was 0.63 eV off, against 1.03 eV for predicting no change, but among the metal oxides alone it was hardly better than predicting no change. Barriers for electrons failed the same check (1.6 eV off, no better than no change), and oxynitrides, the interface's own dipole and the other properties are unchecked.", "properties": {"barrier for holes": {"bar": "missed, with an error in a change of 0.63 eV, where 0.5 was allowed and predicting no change gives 1.03", "least_change_taken_as_resolved": "0.65 eV"}}, "failed": {"barrier for electrons": "an error in a change of 1.63 eV, against a bar of 0.50 and 1.60 for predicting no change"}}, "known_limit": "Against 12 measured cases on GaN and SiC, ten of this method's conduction edges were within about 0.8 eV, as often high as low. MgO's was about 3 eV too low, and that of an oxide of Al and Ti 1.5 eV too high. So a change in the barrier for electrons between insulators was no better than predicting none.", "caveats": ["By our own rule, a cell is partly crystallised if its cations' strongest Bragg peak is over half a perfect crystal's. Glassy ones have 0.15 to 0.4 of it, and some lie between.", "The hybrid's gaps of these glasses can miss those of real films by about 2 eV either way. Silica's is 9.9 eV against a measured 8.9 (Afanas'ev and Stesmans, 2000), and MgO's barriers on GaN are 2.3 eV for holes and 0.1 for electrons, against a measured 1.2 and 2.8 (Supardan and colleagues, 2019)."], "quench_ps": 13.8, "partly_crystallised": false, "strongest_bragg_peak_of_the_cations": 0.399, "barriers_ev": {"electrons": -0.432, "holes": 1.24}, "r2scan_gap_at_one_k_point_ev": 1.984, "largest_force_left_ev_angstrom": 0.22, "structure_from_learned_potential": {"lattice_angstrom": [[9.567, 5.524, 0.0], [-9.567, 5.524, 0.0], [0.0, 0.0, 47.032]], "sites_fractional": [["Ga", 0.0006, 0.5028, 0.5986], ["Ga", 0.1706, 0.8391, 0.5963], ["Ga", 0.0005, 0.003, 0.5952], ["Ga", 0.1698, 0.3412, 0.5958], ["Ga", 0.3364, 0.6721, 0.5953], ["Ga", 0.3431, 0.1722, 0.6], ["Ga", 0.4981, 0.5009, 0.5966], ["Ga", 0.6678, 0.8383, 0.595], ["Ga", 0.5007, 0.0011, 0.5966], ["Ga", 0.6701, 0.34, 0.599], ["Ga", 0.8371, 0.6686, 0.5958], ["Ga", 0.8378, 0.173, 0.5962], ["N", 0.1662, 0.6693, 0.5838], ["N", 0.336, 0.0057, 0.583], ["N", 0.1732, 0.1718, 0.5851], ["N", 0.3364, 0.505, 0.5817], ["N", 0.5015, 0.8374, 0.5813], ["N", 0.5033, 0.3367, 0.5835], ["N", 0.668, 0.6684, 0.5839], ["N", 0.8358, 0.0058, 0.5819], ["N", 0.6684, 0.1716, 0.5846], ["N", 0.8355, 0.5012, 0.5829], ["N", 0.0028, 0.837, 0.5823], ["N", 0.0021, 0.3389, 0.5825], ["Ga", 0.1659, 0.6664, 0.5419], ["Ga", 0.3338, 0.0013, 0.5418], ["Ga", 0.1688, 0.1677, 0.5424], ["Ga", 0.334, 0.5007, 0.541], ["Ga", 0.4999, 0.834, 0.5408], ["Ga", 0.5004, 0.3332, 0.5421], ["Ga", 0.6666, 0.6664, 0.5418], ["Ga", 0.8336, 0.001, 0.541], ["Ga", 0.6667, 0.1677, 0.5423], ["Ga", 0.8335, 0.4993, 0.5418], ["Ga", 0.0005, 0.8335, 0.5412], ["Ga", 0.0002, 0.3345, 0.5414], ["N", 0.0, 0.5, 0.5277], ["N", 0.1667, 0.8333, 0.5277], ["N", 0.0, 0.0, 0.5277], ["N", 0.1667, 0.3333, 0.5277], ["N", 0.3333, 0.6667, 0.5277], ["N", 0.3333, 0.1667, 0.5277], ["N", 0.5, 0.5, 0.5277], ["N", 0.6667, 0.8333, 0.5277], ["N", 0.5, 0.0, 0.5277], ["N", 0.6667, 0.3333, 0.5277], ["N", 0.8333, 0.6667, 0.5277], ["N", 0.8333, 0.1667, 0.5277], ["Ga", 0.0, 0.5, 0.4861], ["Ga", 0.1667, 0.8333, 0.4861], ["Ga", 0.0, 0.0, 0.4861], ["Ga", 0.1667, 0.3333, 0.4861], ["Ga", 0.3333, 0.6667, 0.4861], ["Ga", 0.3333, 0.1667, 0.4861], ["Ga", 0.5, 0.5, 0.4861], ["Ga", 0.6667, 0.8333, 0.4861], ["Ga", 0.5, 0.0, 0.4861], ["Ga", 0.6667, 0.3333, 0.4861], ["Ga", 0.8333, 0.6667, 0.4861], ["Ga", 0.8333, 0.1667, 0.4861], ["N", 0.1667, 0.6667, 0.4725], ["N", 0.3333, 1.0, 0.4725], ["N", 0.1667, 0.1667, 0.4725], ["N", 0.3333, 0.5, 0.4725], ["N", 0.5, 0.8333, 0.4725], ["N", 0.5, 0.3333, 0.4725], ["N", 0.6667, 0.6667, 0.4725], ["N", 0.8333, 1.0, 0.4725], ["N", 0.6667, 0.1667, 0.4725], ["N", 0.8333, 0.5, 0.4725], ["N", 0.0, 0.8333, 0.4725], ["N", 1.0, 0.3333, 0.4725], ["Ga", 0.1667, 0.6667, 0.4309], ["Ga", 0.3333, 1.0, 0.4309], ["Ga", 0.1667, 0.1667, 0.4309], ["Ga", 0.3333, 0.5, 0.4309], ["Ga", 0.5, 0.8333, 0.4309], ["Ga", 0.5, 0.3333, 0.4309], ["Ga", 0.6667, 0.6667, 0.4309], ["Ga", 0.8333, 1.0, 0.4309], ["Ga", 0.6667, 0.1667, 0.4309], ["Ga", 0.8333, 0.5, 0.4309], ["Ga", 0.0, 0.8333, 0.4309], ["Ga", 1.0, 0.3333, 0.4309], ["N", 0.0, 0.5, 0.4173], ["N", 0.1667, 0.8333, 0.4173], ["N", 0.0, 0.0, 0.4173], ["N", 0.1667, 0.3333, 0.4173], ["N", 0.3333, 0.6667, 0.4173], ["N", 0.3333, 0.1667, 0.4173], ["N", 0.5, 0.5, 0.4173], ["N", 0.6667, 0.8333, 0.4173], ["N", 0.5, 0.0, 0.4173], ["N", 0.6667, 0.3333, 0.4173], ["N", 0.8333, 0.6667, 0.4173], ["N", 0.8333, 0.1667, 0.4173], ["Ga", 0.0, 0.5, 0.3757], ["Ga", 0.1667, 0.8333, 0.3757], ["Ga", 0.0, 0.0, 0.3757], ["Ga", 0.1667, 0.3333, 0.3757], ["Ga", 0.3333, 0.6667, 0.3757], ["Ga", 0.3333, 0.1667, 0.3757], ["Ga", 0.5, 0.5, 0.3757], ["Ga", 0.6667, 0.8333, 0.3757], ["Ga", 0.5, 0.0, 0.3757], ["Ga", 0.6667, 0.3333, 0.3757], ["Ga", 0.8333, 0.6667, 0.3757], ["Ga", 0.8333, 0.1667, 0.3757], ["N", 0.1667, 0.6667, 0.3621], ["N", 0.3333, 1.0, 0.3621], ["N", 0.1667, 0.1667, 0.3621], ["N", 0.3333, 0.5, 0.3621], ["N", 0.5, 0.8333, 0.3621], ["N", 0.5, 0.3333, 0.3621], ["N", 0.6667, 0.6667, 0.3621], ["N", 0.8333, 1.0, 0.3621], ["N", 0.6667, 0.1667, 0.3621], ["N", 0.8333, 0.5, 0.3621], ["N", 0.0, 0.8333, 0.3621], ["N", 1.0, 0.3333, 0.3621], ["H", 0.3333, 1.0, 0.3404], ["H", 0.1667, 0.1667, 0.3404], ["H", 0.3333, 0.5, 0.3404], ["H", 0.5, 0.8333, 0.3404], ["H", 0.6667, 0.6667, 0.3404], ["H", 0.6667, 0.1667, 0.3404], ["H", 0.8333, 0.5, 0.3404], ["H", 0.0, 0.8333, 0.3404], ["H", 1.0, 0.3333, 0.3404], ["Ga", 0.0011, 0.4922, 0.9998], ["Ga", 0.1638, 0.8273, 0.0013], ["Ga", 0.9976, 0.99, 0.9982], ["Ga", 0.1667, 0.3266, 1.0], ["Ga", 0.3297, 0.6615, 0.0013], ["Ga", 0.3321, 0.1608, 0.0036], ["Ga", 0.4964, 0.4954, 0.0003], ["Ga", 0.663, 0.8282, 0.9999], ["Ga", 0.4968, 0.9917, 0.0017], ["Ga", 0.6694, 0.3257, 0.0003], ["Ga", 0.8281, 0.6516, 0.9941], ["Ga", 0.8291, 0.157, 0.9992], ["N", 0.1627, 0.6598, 0.0142], ["N", 0.3319, 0.9946, 0.0153], ["N", 0.1624, 0.159, 0.014], ["N", 0.3306, 0.495, 0.0145], ["N", 0.4972, 0.8261, 0.0148], ["N", 0.5031, 0.3311, 0.0134], ["N", 0.6665, 0.6614, 0.0117], ["N", 0.8322, 0.9928, 0.0127], ["N", 0.6647, 0.1581, 0.0145], ["N", 0.8343, 0.4933, 0.0128], ["N", 0.9918, 0.8204, 0.0124], ["N", 0.9976, 0.3227, 0.0135], ["Ga", 0.1659, 0.6656, 0.0554], ["Ga", 0.3333, 0.9989, 0.0561], ["Ga", 0.165, 0.1655, 0.0552], ["Ga", 0.333, 0.4994, 0.0554], ["Ga", 0.5, 0.8325, 0.0556], ["Ga", 0.5014, 0.3339, 0.0552], ["Ga", 0.668, 0.6663, 0.054], ["Ga", 0.8337, 0.9994, 0.0545], ["Ga", 0.6669, 0.1658, 0.0554], ["Ga", 0.834, 0.5004, 0.0543], ["Ga", 0.9978, 0.8309, 0.054], ["Ga", 0.9996, 0.3317, 0.0548], ["N", 0.0, 0.5, 0.0688], ["N", 0.1667, 0.8333, 0.0688], ["N", 0.0, 0.0, 0.0688], ["N", 0.1667, 0.3333, 0.0688], ["N", 0.3333, 0.6667, 0.0688], ["N", 0.3333, 0.1667, 0.0688], ["N", 0.5, 0.5, 0.0688], ["N", 0.6667, 0.8333, 0.0688], ["N", 0.5, 0.0, 0.0688], ["N", 0.6667, 0.3333, 0.0688], ["N", 0.8333, 0.6667, 0.0688], ["N", 0.8333, 0.1667, 0.0688], ["Ga", 0.0, 0.5, 0.1104], ["Ga", 0.1667, 0.8333, 0.1104], ["Ga", 0.0, 0.0, 0.1104], ["Ga", 0.1667, 0.3333, 0.1104], ["Ga", 0.3333, 0.6667, 0.1104], ["Ga", 0.3333, 0.1667, 0.1104], ["Ga", 0.5, 0.5, 0.1104], ["Ga", 0.6667, 0.8333, 0.1104], ["Ga", 0.5, 0.0, 0.1104], ["Ga", 0.6667, 0.3333, 0.1104], ["Ga", 0.8333, 0.6667, 0.1104], ["Ga", 0.8333, 0.1667, 0.1104], ["N", 0.1667, 0.6667, 0.1241], ["N", 0.3333, 1.0, 0.1241], ["N", 0.1667, 0.1667, 0.1241], ["N", 0.3333, 0.5, 0.1241], ["N", 0.5, 0.8333, 0.1241], ["N", 0.5, 0.3333, 0.1241], ["N", 0.6667, 0.6667, 0.1241], ["N", 0.8333, 1.0, 0.1241], ["N", 0.6667, 0.1667, 0.1241], ["N", 0.8333, 0.5, 0.1241], ["N", 0.0, 0.8333, 0.1241], ["N", 1.0, 0.3333, 0.1241], ["Ga", 0.1667, 0.6667, 0.1657], ["Ga", 0.3333, 1.0, 0.1657], ["Ga", 0.1667, 0.1667, 0.1657], ["Ga", 0.3333, 0.5, 0.1657], ["Ga", 0.5, 0.8333, 0.1657], ["Ga", 0.5, 0.3333, 0.1657], ["Ga", 0.6667, 0.6667, 0.1657], ["Ga", 0.8333, 1.0, 0.1657], ["Ga", 0.6667, 0.1667, 0.1657], ["Ga", 0.8333, 0.5, 0.1657], ["Ga", 0.0, 0.8333, 0.1657], ["Ga", 1.0, 0.3333, 0.1657], ["N", 0.0, 0.5, 0.1793], ["N", 0.1667, 0.8333, 0.1793], ["N", 0.0, 0.0, 0.1793], ["N", 0.1667, 0.3333, 0.1793], ["N", 0.3333, 0.6667, 0.1793], ["N", 0.3333, 0.1667, 0.1793], ["N", 0.5, 0.5, 0.1793], ["N", 0.6667, 0.8333, 0.1793], ["N", 0.5, 0.0, 0.1793], ["N", 0.6667, 0.3333, 0.1793], ["N", 0.8333, 0.6667, 0.1793], ["N", 0.8333, 0.1667, 0.1793], ["Ga", 0.0, 0.5, 0.2209], ["Ga", 0.1667, 0.8333, 0.2209], ["Ga", 0.0, 0.0, 0.2209], ["Ga", 0.1667, 0.3333, 0.2209], ["Ga", 0.3333, 0.6667, 0.2209], ["Ga", 0.3333, 0.1667, 0.2209], ["Ga", 0.5, 0.5, 0.2209], ["Ga", 0.6667, 0.8333, 0.2209], ["Ga", 0.5, 0.0, 0.2209], ["Ga", 0.6667, 0.3333, 0.2209], ["Ga", 0.8333, 0.6667, 0.2209], ["Ga", 0.8333, 0.1667, 0.2209], ["N", 0.1667, 0.6667, 0.2345], ["N", 0.3333, 1.0, 0.2345], ["N", 0.1667, 0.1667, 0.2345], ["N", 0.3333, 0.5, 0.2345], ["N", 0.5, 0.8333, 0.2345], ["N", 0.5, 0.3333, 0.2345], ["N", 0.6667, 0.6667, 0.2345], ["N", 0.8333, 1.0, 0.2345], ["N", 0.6667, 0.1667, 0.2345], ["N", 0.8333, 0.5, 0.2345], ["N", 0.0, 0.8333, 0.2345], ["N", 1.0, 0.3333, 0.2345], ["H", 0.3333, 1.0, 0.2562], ["H", 0.1667, 0.1667, 0.2562], ["H", 0.3333, 0.5, 0.2562], ["H", 0.5, 0.8333, 0.2562], ["H", 0.6667, 0.6667, 0.2562], ["H", 0.6667, 0.1667, 0.2562], ["H", 0.8333, 0.5, 0.2562], ["H", 0.0, 0.8333, 0.2562], ["H", 1.0, 0.3333, 0.2562], ["O", 0.8108, 0.6074, 0.8308], ["O", 0.1983, 0.3409, 0.9608], ["O", 0.2324, 0.235, 0.725], ["O", 0.3112, 0.2018, 0.859], ["O", 0.1585, 0.0003, 0.6799], ["O", 0.5599, 0.6068, 0.8385], ["O", 0.0925, 0.7772, 0.8542], ["Al", 0.5277, 0.3787, 0.6561], ["Sn", 0.4997, 0.4869, 0.8034], ["O", 0.4151, 0.333, 0.6875], ["Sn", 0.7952, 0.246, 0.8164], ["O", 0.7664, 0.9063, 0.8256], ["Al", 0.6899, 0.9908, 0.9381], ["O", 0.3813, 0.8495, 0.6822], ["O", 0.3057, 0.3459, 0.7942], ["O", 0.8675, 0.1844, 0.6354], ["Al", 0.788, 0.9544, 0.8664], ["O", 0.2978, 0.5208, 0.9153], ["O", 0.5069, 0.3236, 0.9263], ["Sn", 0.8484, 0.8165, 0.9103], ["Sn", 0.9546, 0.3507, 0.8793], ["Al", 0.3184, 0.4022, 0.707], ["Sn", 0.0194, 0.3495, 0.6608], ["Sn", 0.6483, 0.6801, 0.6969], ["O", 0.6614, 0.8646, 0.6331], ["O", 0.4611, 0.8933, 0.8109], ["O", 0.3536, 0.8783, 0.8728], ["Sn", 0.7909, 0.3346, 0.7221], ["O", 0.4524, 0.7984, 0.9166], ["O", 0.8644, 0.1545, 0.8462], ["O", 0.6169, 0.3522, 0.7291], ["O", 0.464, 0.1002, 0.6978], ["O", 0.3809, 0.1321, 0.7604], ["O", 0.1744, 0.8659, 0.6356], ["Al", 0.7073, 0.614, 0.8573], ["Sn", 0.5231, 0.1546, 0.9377], ["Al", 0.345, 0.317, 0.9436], ["Sn", 0.9706, 0.5844, 0.8322], ["Al", 0.9163, 0.0642, 0.8168], ["O", 0.9687, 0.0185, 0.8752], ["O", 0.6518, 0.523, 0.7797], ["O", 0.055, 0.8746, 0.9092], ["O", 0.9682, 0.675, 0.6831], ["Al", 0.8339, 0.5176, 0.6585], ["O", 0.0804, 0.0885, 0.8193], ["Sn", 0.9837, 0.7239, 0.7246], ["Sn", 0.4374, 0.682, 0.7508], ["O", 0.345, 0.9984, 0.9222], ["Al", 0.8658, 0.1567, 0.7524], ["O", 0.8104, 0.6083, 0.9562], ["O", 0.1831, 0.7118, 0.9157], ["O", 0.0719, 0.9207, 0.7335], ["O", 0.6894, 0.2988, 0.9617], ["Sn", 0.1461, 0.1862, 0.8787], ["Sn", 0.0521, 0.0599, 0.7109], ["Al", 0.6999, 0.5179, 0.7468], ["O", 0.1795, 0.3908, 0.6334], ["O", 0.5907, 0.807, 0.724], ["O", 0.8027, 0.3728, 0.9123], ["O", 0.6121, 0.9219, 0.8638], ["Sn", 0.282, 0.1769, 0.8139], ["O", 0.6389, 0.1903, 0.7911], ["O", 0.9378, 0.4365, 0.7994], ["O", 0.6766, 0.3796, 0.6377], ["Sn", 0.2955, 0.6682, 0.8864], ["O", 0.0731, 0.5626, 0.8733], ["Sn", 0.2766, 0.8313, 0.8329], ["O", 0.6502, 0.9762, 0.6774], ["O", 0.3087, 0.0074, 0.8108], ["O", 0.4556, 0.4659, 0.6353], ["Sn", 0.3437, 0.9994, 0.6611], ["O", 0.1288, 0.3471, 0.868], ["Al", 0.0586, 0.7242, 0.8918], ["O", 0.9529, 0.34, 0.7444], ["O", 0.3217, 0.6669, 0.9619], ["Sn", 0.4577, 0.0282, 0.7811], ["Sn", 0.4101, 0.2133, 0.7222], ["Al", 0.8578, 0.3163, 0.9427], ["O", 0.4917, 0.9805, 0.9624], ["O", 0.9158, 0.0511, 0.7377], ["O", 0.7801, 0.954, 0.9117], ["O", 0.3965, 0.1835, 0.6389], ["O", 0.7719, 0.6778, 0.7283], ["O", 0.5513, 0.1609, 0.8659], ["Sn", 0.4878, 0.6592, 0.9385], ["Sn", 0.8244, 0.0073, 0.6576], ["O", 0.8393, 0.3795, 0.8497], ["Sn", 0.1756, 0.0005, 0.9397], ["O", 0.5055, 0.675, 0.7898], ["O", 0.4751, 0.9679, 0.6349], ["O", 0.4976, 0.6712, 0.6726], ["O", 0.4427, 0.8887, 0.7509], ["Al", 0.5312, 0.0084, 0.8801], ["O", 0.9683, 0.9775, 0.6339], ["O", 0.6245, 0.0767, 0.9142], ["O", 0.4649, 0.5342, 0.7265], ["O", 0.2209, 0.1893, 0.9181], ["O", 0.1956, 0.8489, 0.9631], ["O", 0.8077, 0.1444, 0.9594], ["O", 0.9853, 0.1643, 0.6817], ["O", 0.0052, 0.9751, 0.9596], ["O", 0.9981, 0.3199, 0.9192], ["Al", 0.4995, 0.8304, 0.6544], ["O", 0.3596, 0.6788, 0.6338], ["O", 0.8695, 0.6416, 0.8959], ["O", 0.6772, 0.5272, 0.6763], ["O", 0.2269, 0.4523, 0.6835], ["O", 0.1303, 0.7034, 0.7436], ["O", 0.3475, 0.673, 0.8455], ["O", 0.4983, 0.3173, 0.8229], ["O", 0.6385, 0.835, 0.9607], ["Al", 0.3237, 0.8286, 0.9409], ["O", 0.8693, 0.6679, 0.6341], ["Sn", 0.5517, 0.785, 0.8283], ["Al", 0.3458, 0.53, 0.6519], ["Al", 0.1479, 0.445, 0.9403], ["Sn", 0.7072, 0.4905, 0.9193], ["O", 0.2445, 0.5337, 0.7566], ["O", 0.6473, 0.6472, 0.9201], ["Al", 0.5078, 0.2872, 0.8599], ["Sn", 0.5382, 0.9588, 0.7119], ["O", 0.8651, 0.3834, 0.6833], ["O", 0.8655, 0.5205, 0.7438], ["O", 0.9765, 0.4873, 0.6381], ["O", 0.3348, 0.1691, 0.9643], ["O", 0.1405, 0.6784, 0.8059], ["O", 0.8451, 0.8602, 0.6823], ["O", 0.7047, 0.1304, 0.7334], ["O", 0.8708, 0.1467, 0.7898], ["Sn", 0.9998, 0.8389, 0.6573], ["O", 0.6157, 0.4516, 0.877], ["Sn", 0.0713, 0.5353, 0.7666], ["O", 0.4654, 0.4878, 0.9609], ["O", 0.7578, 0.7786, 0.872], ["O", 0.0108, 0.4541, 0.9616]]}, "structure_after_r2scan": {"lattice_angstrom": [[9.567, 5.524, 0.0], [-9.567, 5.524, 0.0], [0.0, 0.0, 47.032]], "sites_fractional": [["Ga", 1.0, 0.502, 0.5986], ["Ga", 0.1705, 0.839, 0.5963], ["Ga", 0.0007, 0.0027, 0.5952], ["Ga", 0.1696, 0.3413, 0.5958], ["Ga", 0.3366, 0.672, 0.5952], ["Ga", 0.3433, 0.1717, 0.5998], ["Ga", 0.4978, 0.5005, 0.5964], ["Ga", 0.6679, 0.8384, 0.5949], ["Ga", 0.5008, 0.0008, 0.5965], ["Ga", 0.6703, 0.3399, 0.5988], ["Ga", 0.8375, 0.6686, 0.5958], ["Ga", 0.8381, 0.1726, 0.5961], ["N", 0.1661, 0.6691, 0.5841], ["N", 0.3361, 0.0055, 0.5831], ["N", 0.1733, 0.1719, 0.5853], ["N", 0.3362, 0.5049, 0.5817], ["N", 0.5018, 0.8374, 0.5813], ["N", 0.5034, 0.3364, 0.5835], ["N", 0.6682, 0.6685, 0.584], ["N", 0.8361, 0.0057, 0.582], ["N", 0.6688, 0.1715, 0.5847], ["N", 0.8357, 0.5012, 0.5829], ["N", 0.0032, 0.837, 0.5824], ["N", 0.0021, 0.3388, 0.5825], ["Ga", 0.1658, 0.6664, 0.542], ["Ga", 0.3338, 0.0013, 0.5417], ["Ga", 0.1688, 0.1678, 0.5424], ["Ga", 0.334, 0.5008, 0.5409], ["Ga", 0.5, 0.834, 0.5408], ["Ga", 0.5005, 0.3332, 0.542], ["Ga", 0.6666, 0.6665, 0.5418], ["Ga", 0.8337, 0.0011, 0.5409], ["Ga", 0.6668, 0.1677, 0.5423], ["Ga", 0.8336, 0.4994, 0.5417], ["Ga", 0.0005, 0.8336, 0.5412], ["Ga", 0.0002, 0.3346, 0.5414], ["N", 0.0, 0.5, 0.5277], ["N", 0.1667, 0.8333, 0.5277], ["N", 0.0, 0.0, 0.5277], ["N", 0.1667, 0.3333, 0.5277], ["N", 0.3333, 0.6667, 0.5277], ["N", 0.3333, 0.1667, 0.5277], ["N", 0.5, 0.5, 0.5277], ["N", 0.6667, 0.8333, 0.5277], ["N", 0.5, 0.0, 0.5277], ["N", 0.6667, 0.3333, 0.5277], ["N", 0.8333, 0.6667, 0.5277], ["N", 0.8333, 0.1667, 0.5277], ["Ga", 0.0, 0.5, 0.4861], ["Ga", 0.1667, 0.8333, 0.4861], ["Ga", 0.0, 0.0, 0.4861], ["Ga", 0.1667, 0.3333, 0.4861], ["Ga", 0.3333, 0.6667, 0.4861], ["Ga", 0.3333, 0.1667, 0.4861], ["Ga", 0.5, 0.5, 0.4861], ["Ga", 0.6667, 0.8333, 0.4861], ["Ga", 0.5, 0.0, 0.4861], ["Ga", 0.6667, 0.3333, 0.4861], ["Ga", 0.8333, 0.6667, 0.4861], ["Ga", 0.8333, 0.1667, 0.4861], ["N", 0.1667, 0.6667, 0.4725], ["N", 0.3333, 1.0, 0.4725], ["N", 0.1667, 0.1667, 0.4725], ["N", 0.3333, 0.5, 0.4725], ["N", 0.5, 0.8333, 0.4725], ["N", 0.5, 0.3333, 0.4725], ["N", 0.6667, 0.6667, 0.4725], ["N", 0.8333, 1.0, 0.4725], ["N", 0.6667, 0.1667, 0.4725], ["N", 0.8333, 0.5, 0.4725], ["N", 0.0, 0.8333, 0.4725], ["N", 1.0, 0.3333, 0.4725], ["Ga", 0.1667, 0.6667, 0.4309], ["Ga", 0.3333, 1.0, 0.4309], ["Ga", 0.1667, 0.1667, 0.4309], ["Ga", 0.3333, 0.5, 0.4309], ["Ga", 0.5, 0.8333, 0.4309], ["Ga", 0.5, 0.3333, 0.4309], ["Ga", 0.6667, 0.6667, 0.4309], ["Ga", 0.8333, 1.0, 0.4309], ["Ga", 0.6667, 0.1667, 0.4309], ["Ga", 0.8333, 0.5, 0.4309], ["Ga", 0.0, 0.8333, 0.4309], ["Ga", 1.0, 0.3333, 0.4309], ["N", 0.0, 0.5, 0.4173], ["N", 0.1667, 0.8333, 0.4173], ["N", 0.0, 0.0, 0.4173], ["N", 0.1667, 0.3333, 0.4173], ["N", 0.3333, 0.6667, 0.4173], ["N", 0.3333, 0.1667, 0.4173], ["N", 0.5, 0.5, 0.4173], ["N", 0.6667, 0.8333, 0.4173], ["N", 0.5, 0.0, 0.4173], ["N", 0.6667, 0.3333, 0.4173], ["N", 0.8333, 0.6667, 0.4173], ["N", 0.8333, 0.1667, 0.4173], ["Ga", 0.0, 0.5, 0.3757], ["Ga", 0.1667, 0.8333, 0.3757], ["Ga", 0.0, 0.0, 0.3757], ["Ga", 0.1667, 0.3333, 0.3757], ["Ga", 0.3333, 0.6667, 0.3757], ["Ga", 0.3333, 0.1667, 0.3757], ["Ga", 0.5, 0.5, 0.3757], ["Ga", 0.6667, 0.8333, 0.3757], ["Ga", 0.5, 0.0, 0.3757], ["Ga", 0.6667, 0.3333, 0.3757], ["Ga", 0.8333, 0.6667, 0.3757], ["Ga", 0.8333, 0.1667, 0.3757], ["N", 0.1667, 0.6667, 0.3621], ["N", 0.3333, 1.0, 0.3621], ["N", 0.1667, 0.1667, 0.3621], ["N", 0.3333, 0.5, 0.3621], ["N", 0.5, 0.8333, 0.3621], ["N", 0.5, 0.3333, 0.3621], ["N", 0.6667, 0.6667, 0.3621], ["N", 0.8333, 1.0, 0.3621], ["N", 0.6667, 0.1667, 0.3621], ["N", 0.8333, 0.5, 0.3621], ["N", 0.0, 0.8333, 0.3621], ["N", 1.0, 0.3333, 0.3621], ["H", 0.3333, 1.0, 0.3404], ["H", 0.1667, 0.1667, 0.3404], ["H", 0.3333, 0.5, 0.3404], ["H", 0.5, 0.8333, 0.3404], ["H", 0.6667, 0.6667, 0.3404], ["H", 0.6667, 0.1667, 0.3404], ["H", 0.8333, 0.5, 0.3404], ["H", 0.0, 0.8333, 0.3404], ["H", 1.0, 0.3333, 0.3404], ["Ga", 0.9986, 0.4937, 0.9986], ["Ga", 0.165, 0.83, 0.001], ["Ga", 0.9986, 0.9942, 0.9984], ["Ga", 0.165, 0.3293, 0.9994], ["Ga", 0.3299, 0.6655, 0.0015], ["Ga", 0.3309, 0.163, 0.0038], ["Ga", 0.4948, 0.4962, 0.0008], ["Ga", 0.662, 0.8304, 0.9993], ["Ga", 0.4978, 0.996, 0.0008], ["Ga", 0.6673, 0.3283, 0.0016], ["Ga", 0.8322, 0.6672, 0.9964], ["Ga", 0.8276, 0.1591, 0.9982], ["N", 0.1608, 0.6608, 0.0136], ["N", 0.3325, 0.9969, 0.015], ["N", 0.1617, 0.163, 0.014], ["N", 0.3287, 0.4973, 0.0142], ["N", 0.4983, 0.8305, 0.0144], ["N", 0.5012, 0.3328, 0.0139], ["N", 0.6638, 0.6641, 0.0123], ["N", 0.8315, 0.9954, 0.012], ["N", 0.6656, 0.1603, 0.0145], ["N", 0.8345, 0.5006, 0.012], ["N", 0.9973, 0.8287, 0.0133], ["N", 0.9957, 0.3254, 0.0126], ["Ga", 0.1654, 0.6656, 0.0552], ["Ga", 0.3336, 0.9991, 0.0559], ["Ga", 0.1647, 0.1661, 0.0553], ["Ga", 0.3324, 0.4995, 0.0554], ["Ga", 0.5003, 0.8333, 0.0555], ["Ga", 0.5009, 0.334, 0.0556], ["Ga", 0.6671, 0.6668, 0.0544], ["Ga", 0.8334, 0.9998, 0.0543], ["Ga", 0.6669, 0.1654, 0.0554], ["Ga", 0.8345, 0.5016, 0.0542], ["Ga", 0.9992, 0.8325, 0.0546], ["Ga", 0.9992, 0.332, 0.0545], ["N", 0.0, 0.5, 0.0688], ["N", 0.1667, 0.8333, 0.0688], ["N", 0.0, 0.0, 0.0688], ["N", 0.1667, 0.3333, 0.0688], ["N", 0.3333, 0.6667, 0.0688], ["N", 0.3333, 0.1667, 0.0688], ["N", 0.5, 0.5, 0.0688], ["N", 0.6667, 0.8333, 0.0688], ["N", 0.5, 0.0, 0.0688], ["N", 0.6667, 0.3333, 0.0688], ["N", 0.8333, 0.6667, 0.0688], ["N", 0.8333, 0.1667, 0.0688], ["Ga", 0.0, 0.5, 0.1104], ["Ga", 0.1667, 0.8333, 0.1104], ["Ga", 0.0, 0.0, 0.1104], ["Ga", 0.1667, 0.3333, 0.1104], ["Ga", 0.3333, 0.6667, 0.1104], ["Ga", 0.3333, 0.1667, 0.1104], ["Ga", 0.5, 0.5, 0.1104], ["Ga", 0.6667, 0.8333, 0.1104], ["Ga", 0.5, 0.0, 0.1104], ["Ga", 0.6667, 0.3333, 0.1104], ["Ga", 0.8333, 0.6667, 0.1104], ["Ga", 0.8333, 0.1667, 0.1104], ["N", 0.1667, 0.6667, 0.1241], ["N", 0.3333, 1.0, 0.1241], ["N", 0.1667, 0.1667, 0.1241], ["N", 0.3333, 0.5, 0.1241], ["N", 0.5, 0.8333, 0.1241], ["N", 0.5, 0.3333, 0.1241], ["N", 0.6667, 0.6667, 0.1241], ["N", 0.8333, 1.0, 0.1241], ["N", 0.6667, 0.1667, 0.1241], ["N", 0.8333, 0.5, 0.1241], ["N", 0.0, 0.8333, 0.1241], ["N", 1.0, 0.3333, 0.1241], ["Ga", 0.1667, 0.6667, 0.1657], ["Ga", 0.3333, 1.0, 0.1657], ["Ga", 0.1667, 0.1667, 0.1657], ["Ga", 0.3333, 0.5, 0.1657], ["Ga", 0.5, 0.8333, 0.1657], ["Ga", 0.5, 0.3333, 0.1657], ["Ga", 0.6667, 0.6667, 0.1657], ["Ga", 0.8333, 1.0, 0.1657], ["Ga", 0.6667, 0.1667, 0.1657], ["Ga", 0.8333, 0.5, 0.1657], ["Ga", 0.0, 0.8333, 0.1657], ["Ga", 1.0, 0.3333, 0.1657], ["N", 0.0, 0.5, 0.1793], ["N", 0.1667, 0.8333, 0.1793], ["N", 0.0, 0.0, 0.1793], ["N", 0.1667, 0.3333, 0.1793], ["N", 0.3333, 0.6667, 0.1793], ["N", 0.3333, 0.1667, 0.1793], ["N", 0.5, 0.5, 0.1793], ["N", 0.6667, 0.8333, 0.1793], ["N", 0.5, 0.0, 0.1793], ["N", 0.6667, 0.3333, 0.1793], ["N", 0.8333, 0.6667, 0.1793], ["N", 0.8333, 0.1667, 0.1793], ["Ga", 0.0, 0.5, 0.2209], ["Ga", 0.1667, 0.8333, 0.2209], ["Ga", 0.0, 0.0, 0.2209], ["Ga", 0.1667, 0.3333, 0.2209], ["Ga", 0.3333, 0.6667, 0.2209], ["Ga", 0.3333, 0.1667, 0.2209], ["Ga", 0.5, 0.5, 0.2209], ["Ga", 0.6667, 0.8333, 0.2209], ["Ga", 0.5, 0.0, 0.2209], ["Ga", 0.6667, 0.3333, 0.2209], ["Ga", 0.8333, 0.6667, 0.2209], ["Ga", 0.8333, 0.1667, 0.2209], ["N", 0.1667, 0.6667, 0.2345], ["N", 0.3333, 1.0, 0.2345], ["N", 0.1667, 0.1667, 0.2345], ["N", 0.3333, 0.5, 0.2345], ["N", 0.5, 0.8333, 0.2345], ["N", 0.5, 0.3333, 0.2345], ["N", 0.6667, 0.6667, 0.2345], ["N", 0.8333, 1.0, 0.2345], ["N", 0.6667, 0.1667, 0.2345], ["N", 0.8333, 0.5, 0.2345], ["N", 0.0, 0.8333, 0.2345], ["N", 1.0, 0.3333, 0.2345], ["H", 0.3333, 1.0, 0.2562], ["H", 0.1667, 0.1667, 0.2562], ["H", 0.3333, 0.5, 0.2562], ["H", 0.5, 0.8333, 0.2562], ["H", 0.6667, 0.6667, 0.2562], ["H", 0.6667, 0.1667, 0.2562], ["H", 0.8333, 0.5, 0.2562], ["H", 0.0, 0.8333, 0.2562], ["H", 1.0, 0.3333, 0.2562], ["O", 0.8266, 0.6098, 0.8287], ["O", 0.1852, 0.336, 0.9595], ["O", 0.2335, 0.2346, 0.7251], ["O", 0.3186, 0.1724, 0.8562], ["O", 0.1578, 0.9995, 0.6802], ["O", 0.5675, 0.6101, 0.8372], ["O", 0.1005, 0.7697, 0.8568], ["Al", 0.5276, 0.3786, 0.6559], ["Sn", 0.4926, 0.4888, 0.8024], ["O", 0.4165, 0.3343, 0.6877], ["Sn", 0.7903, 0.2475, 0.8177], ["O", 0.7749, 0.8935, 0.8284], ["Al", 0.7016, 0.9879, 0.9359], ["O", 0.3841, 0.8514, 0.6823], ["O", 0.3016, 0.3488, 0.7925], ["O", 0.8709, 0.184, 0.6355], ["Al", 0.7924, 0.9146, 0.8711], ["O", 0.2858, 0.5196, 0.9156], ["O", 0.4882, 0.3165, 0.9244], ["Sn", 0.8404, 0.7852, 0.9229], ["Sn", 0.9895, 0.3398, 0.8722], ["Al", 0.3181, 0.402, 0.707], ["Sn", 0.0195, 0.3485, 0.6611], ["Sn", 0.6493, 0.6789, 0.697], ["O", 0.662, 0.867, 0.6331], ["O", 0.4802, 0.907, 0.811], ["O", 0.3723, 0.8918, 0.8712], ["Sn", 0.7967, 0.3331, 0.7237], ["O", 0.4536, 0.7934, 0.9157], ["O", 0.8791, 0.1737, 0.845], ["O", 0.6213, 0.3522, 0.7291], ["O", 0.4617, 0.0994, 0.6987], ["O", 0.3839, 0.1408, 0.7618], ["O", 0.1747, 0.8673, 0.6358], ["Al", 0.7144, 0.6126, 0.8533], ["Sn", 0.5381, 0.1616, 0.935], ["Al", 0.335, 0.3129, 0.9436], ["Sn", 0.984, 0.5832, 0.8338], ["Al", 0.9239, 0.0605, 0.8218], ["O", 0.9725, 0.0281, 0.8635], ["O", 0.6466, 0.5272, 0.7791], ["O", 0.0489, 0.8834, 0.9088], ["O", 0.9687, 0.6739, 0.6832], ["Al", 0.834, 0.5167, 0.6584], ["O", 0.0837, 0.0833, 0.8114], ["Sn", 0.9852, 0.7205, 0.7248], ["Sn", 0.438, 0.6836, 0.7503], ["O", 0.3499, 0.0062, 0.9216], ["Al", 0.8652, 0.1509, 0.7556], ["O", 0.8214, 0.6678, 0.9577], ["O", 0.1885, 0.7222, 0.9138], ["O", 0.0722, 0.9171, 0.7336], ["O", 0.6849, 0.3021, 0.9636], ["Sn", 0.1584, 0.1567, 0.8771], ["Sn", 0.0521, 0.0587, 0.7118], ["Al", 0.7027, 0.5169, 0.7473], ["O", 0.179, 0.393, 0.6335], ["O", 0.5917, 0.8083, 0.7239], ["O", 0.7328, 0.3253, 0.9138], ["O", 0.628, 0.9108, 0.8655], ["Sn", 0.2831, 0.1718, 0.8077], ["O", 0.6483, 0.2045, 0.789], ["O", 0.9488, 0.4348, 0.8012], ["O", 0.6764, 0.3794, 0.6376], ["Sn", 0.3015, 0.6751, 0.8857], ["O", 0.103, 0.5486, 0.8684], ["Sn", 0.2875, 0.8343, 0.8325], ["O", 0.6522, 0.979, 0.6774], ["O", 0.3111, 0.0013, 0.8088], ["O", 0.4551, 0.4658, 0.6353], ["Sn", 0.3439, 0.9998, 0.6614], ["O", 0.1615, 0.3295, 0.8679], ["Al", 0.0581, 0.7366, 0.8942], ["O", 0.9536, 0.3355, 0.7467], ["O", 0.33, 0.682, 0.9624], ["Sn", 0.4687, 0.0353, 0.7809], ["Sn", 0.4138, 0.2178, 0.7226], ["Al", 0.8435, 0.3161, 0.9411], ["O", 0.493, 0.9863, 0.9614], ["O", 0.9165, 0.0515, 0.7382], ["O", 0.7977, 0.9401, 0.912], ["O", 0.3964, 0.1834, 0.6391], ["O", 0.7737, 0.674, 0.7279], ["O", 0.5818, 0.1595, 0.8568], ["Sn", 0.4758, 0.6517, 0.9392], ["Sn", 0.8255, 0.007, 0.6577], ["O", 0.8529, 0.3874, 0.8518], ["Sn", 0.1783, 0.0019, 0.9403], ["O", 0.506, 0.6798, 0.7893], ["O", 0.4744, 0.9681, 0.6349], ["O", 0.4994, 0.6719, 0.6726], ["O", 0.443, 0.8935, 0.7507], ["Al", 0.5532, 0.012, 0.8766], ["O", 0.9665, 0.9744, 0.6339], ["O", 0.6264, 0.0618, 0.9119], ["O", 0.4641, 0.5348, 0.7263], ["O", 0.2105, 0.1808, 0.9179], ["O", 0.1955, 0.8491, 0.9624], ["O", 0.8059, 0.1455, 0.9574], ["O", 0.9875, 0.1628, 0.6818], ["O", 0.0043, 0.9742, 0.9597], ["O", 0.98, 0.3289, 0.9148], ["Al", 0.5007, 0.8316, 0.6544], ["O", 0.362, 0.6797, 0.6337], ["O", 0.8803, 0.6206, 0.9045], ["O", 0.677, 0.5271, 0.676], ["O", 0.2275, 0.4528, 0.6836], ["O", 0.1317, 0.6944, 0.7421], ["O", 0.3616, 0.6837, 0.8446], ["O", 0.493, 0.313, 0.8189], ["O", 0.6424, 0.8324, 0.9592], ["Al", 0.3306, 0.8363, 0.9404], ["O", 0.8715, 0.6675, 0.6342], ["Sn", 0.5633, 0.7917, 0.8276], ["Al", 0.3463, 0.5305, 0.6519], ["Al", 0.1297, 0.4313, 0.9377], ["Sn", 0.6785, 0.4722, 0.9119], ["O", 0.2472, 0.5348, 0.7571], ["O", 0.6258, 0.6254, 0.9191], ["Al", 0.5118, 0.2702, 0.8542], ["Sn", 0.5411, 0.9613, 0.7119], ["O", 0.8676, 0.3821, 0.6845], ["O", 0.8671, 0.5188, 0.7455], ["O", 0.9734, 0.4837, 0.6383], ["O", 0.3248, 0.1704, 0.9648], ["O", 0.147, 0.6846, 0.8058], ["O", 0.8437, 0.8583, 0.6823], ["O", 0.7064, 0.1283, 0.7341], ["O", 0.8557, 0.1296, 0.7928], ["Sn", 0.9998, 0.8381, 0.6576], ["O", 0.617, 0.4404, 0.8708], ["Sn", 0.0745, 0.5351, 0.7677], ["O", 0.4544, 0.4819, 0.9616], ["O", 0.7814, 0.7532, 0.877], ["O", 0.0005, 0.4513, 0.9595]]}, "definitions": "The barrier for holes is the channel's valence edge less the insulator's, and that for electrons is the insulator's conduction edge less the channel's. By our own rule, the glass's valence edge passes over one filled level for every 20 anions, which in oxides usually puts it 0.2 to 0.7 eV under the highest, and with nitrogen can put it further. Its conduction edge passes over up to as many empty levels that are spread over fewer than ten atoms.", "run_times": ["r²SCAN and HSE06 on the channel's crystal (4 atoms): 11 s on 16 vCPUs (Intel Xeon).", "melt, quench and vibrations of the glass with PET-MAD, 6 runs (112 atoms): 1,920 to 2,768 s each on 4 vCPUs (AMD EPYC).", "r²SCAN relaxation of the glass in the DFT code, 6 runs (112 atoms): 139 to 294 s each on 16 vCPUs (AMD EPYC, Intel Xeon).", "levels of the glass in the DFT code, once with HSE06 and twice with dielectric-dependent PBE0, 6 runs (112 atoms): 239 to 422 s each on 16 vCPUs (AMD EPYC, Intel Xeon).", "melt and quench of the insulator on the channel with PET-MAD, 10 runs (303 atoms): 1,075 to 1,761 s each on 16 vCPUs (AMD EPYC).", "r²SCAN relaxation of the stack in the DFT code, 10 runs (393 atoms): 393 to 1,209 s each on 16 vCPUs (Intel Xeon)."]}